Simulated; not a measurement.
{"formula": "Al2GeSe", "space_group": "I-42d", "property": "second-order optical susceptibility", "method": {"name": "r²SCAN perturbation theory to third order, for the electrons at low frequency with the ions held", "program": "The DFT code, with our own scripts for the figures over directions", "known_error": "In our tests on 17 crystals with gaps over 1.5 eV in r²SCAN, a main entry was typically 15% from the one measured with infrared light and at worst 3 times it, in NaNO₂, and small entries were far rougher."}, "notes": ["The response has local fields but no excitons, and keeps r²SCAN's own gap, which is about 1.6 eV on its k-mesh, though a mesh can miss the band edges.", "d is half of χ⁽²⁾, in Voigt's notation with x, y and z along a, b and c. Symmetry, and Kleinman's at low frequency, gives the entries that aren't listed, and all change sign in the inverted crystal.", "A powder's d is Kurtz and Perry's root mean square over orientations, which ignores phase matching. The largest d is a size, without its sign.", "Miller's ratio is the powder's d over the cube of the mean linear susceptibility.", "A direction in square brackets is a lattice vector's.", "The remaining notes are on the crystal's structure and ground state.", "The gap in r²SCAN is typically 20 to 30% too narrow, by our tests."], "caution": "Some of these results are doubtful; see the notes after them.", "values": {"powder_d_pm_per_V": 41.2, "largest_d_with_pump_and_harmonic_polarised_alike_pm_per_V": 56.3, "light_polarised_for_that_d": "along [221]", "d_pm_per_V": {"d14": -48.8}, "refractive_indices_for_light_polarised": {"across c": 3.02, "along c": 3.075}, "miller_ratio_pm_per_V": 0.074}, "structure": {"cell": {"a": 5.723, "c": 11.576}, "sites": [["Al", "8d", 0.2316, 0.25, 0.125], ["Ge", "4a", 0, 0, 0], ["Se", "4b", 0, 0, 0.5]], "relaxed_in": "r²SCAN", "starting_structure": "a calculated one from the Alexandria database"}, "ground_state": {"method": "r²SCAN", "program": "dft", "energy_above_hull_meV_per_atom": 13, "magnetic_order": "none"}, "notes_on_the_results": {"notes": ["The k-points, the basis and the real-space grids leave an error of up to about 10% of the largest entry of χ⁽²⁾. That is the program's own bound, whose part from the k-points was 2 to 25 times the true error in our tests."]}, "run_times": {"this_property": ["r²SCAN DFPT Raman tensors and χ⁽²⁾ with their ground state, 2 runs (8 atoms): 5.0 min (4×4×4 k-mesh, 6×6×6 k-mesh for the field's response in a reduced basis) and 11 min (6×6×6 k-mesh, 8×8×8 k-mesh for the field's response in a reduced basis) on 16 vCPUs (AMD EPYC)."]}}